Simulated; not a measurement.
{"formula": "Ba5As2OS", "space_group": "Cmc2_1", "property": "band gap", "method": {"name": "HSE06, without phonons or spin–orbit coupling, but for the values that name the coupling", "program": "dft", "known_error": "In our tests on 150 semiconductors to which it gave 1 to 4 eV, HSE06 missed the measured gap by 0.3 eV on average, and was up to about 1 eV too narrow in ionic ones."}, "notes": ["Coordinates of k are in the reciprocal axes of the conventional cell."], "structure": {"cell": {"a": 4.682, "b": 18.909, "c": 13.19}, "sites": [["Ba", "4a", 0, 0.0054, 0], ["Ba", "4a", 0, 0.137, 0.2252], ["Ba", "4a", 0, 0.1733, 0.5848], ["Ba", "4a", 0, 0.2099, 0.8987], ["Ba", "4a", 0, 0.4635, 0.2482], ["As", "4a", 0, 0.3705, 0.5385], ["As", "4a", 0, 0.3875, 0.9123], ["O", "4a", 0, 0.0427, 0.6739], ["S", "4a", 0, 0.2978, 0.2365]], "relaxed_in": "r²SCAN+rVV10", "starting_structure": "a calculated one from the Alexandria database"}, "values": {"band_gap_eV": 1.15, "gap_type": "direct", "valence_top_at": "zone-boundary point k = (0, 1, 0)", "conduction_bottom_at": "zone-boundary point k = (0, 1, 0)", "least_direct_gap_eV": 1.15, "band_gap_with_spin_orbit_eV": 1.13}, "ground_state": {"method": "r²SCAN+rVV10", "program": "dft", "energy_above_hull_meV_per_atom": 36, "band_gap_eV": 0.8, "magnetic_order": "none"}, "notes_on_the_results": {"notes": ["The gap with spin–orbit coupling is HSE06's, less the 0.02 eV that the coupling takes from the gap in r²SCAN on this structure."]}, "run_times": {"this_property": ["HSE06 single point with band energies (18 atoms, 24 k-points, bands at 3 k-points): 42 s on 32 vCPUs (AMD EPYC).", "r²SCAN single point, 2 runs (18 atoms): 26 s (20 k-points) and 51 s (80 k-points) on 4 vCPUs (AMD EPYC).", "r²SCAN single point with band energies, 2 runs (18 atoms, 40 k-points): 23 s (bands at 18 k-points) and 44 s (bands at 66 k-points) on 16 vCPUs (AMD EPYC).", "r²SCAN+SOC single point with band energies (18 atoms, 24 k-points, with a search for the band edges over many further k-points): 2.5 min on 16 vCPUs (AMD EPYC).", "Together these used 86 vCPU-minutes.", "Of these, the runs added for a study of the band edges with spin–orbit coupling (methods run: r²SCAN, r²SCAN+SOC) used 63 vCPU-minutes.", "A calculation may also rest on runs that weren't added for it."]}}